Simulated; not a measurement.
{"material": "amorphous SiO₂/largely crystalline HfO₂ with an oxide layer of 50% Al and 50% Ce, at 10.9×10¹⁴ cations/cm²", "family": "thinner and thicker dipole layers between amorphous silica and largely crystalline hafnia", "design": {"dopant": "Al", "codopant": "Ce", "share": 50, "cations": 12}, "added_cations_1e14_per_cm2": {"Al": 5.44, "Ce": 5.44}, "method": "Learned potentials made this structure. NEP89 quenched the two films, and PET-MAD relaxed them, and then, with every mass set to 25 u, melted the middle of the stack at 5000 K, held it at 3200 K for 4.5 ps, cooled it to 1400 K in 9 ps and then to 100 K, and relaxed it. r²SCAN at 500 eV (PAW, Γ point, dipole correction) then relaxed it for up to 12 steps, towards 0.12 eV/Å. Atoms tagged 0 stayed where the potentials put them, and those tagged 2 moved as one body. The undoped stacks' and crystalline oxides' values were calculated beforehand in the DFT code, with the same PAW files. A threshold shift is the vacuum step of a blank, which is the same stack with a layer of HfO₂, less this stack's. The blank's layer has as many cations as this one. What HSE06 adds to the blank is taken from a blank with eight. No cell was tested for whether bonds still join the silica to the hafnia.", "check_against_measurements": "At this dose the method failed its check. With La, Al and Y, mean shifts from the blank were 0.37 V off, where predicting no shift gives 0.29, though the three came out in the measured order. From the stack with no layer, which wasn't the check's zero, they were 0.20 V off. The measured values were interpolated or scaled from other doses, and the other elements and quantities are unchecked at this one. Measured with Al alone, in other stacks: +40 mV for each 10¹⁴/cm² (Suarez-Segovia et al., IEEE Electron Device Letters), and +0.12 V for 0.56 nm of its oxide (Zheng et al., IEEE Transactions on Electron Devices, 2022). No measured shift was compared for Ce.", "limits": "There is no silicon channel, gate metal or fixed charge, and the layer was put at the interface by hand. The potentials have no explicit long-range electrostatics. PET-MAD's energies favour large dipoles more than r²SCAN's do, so it probably exaggerates differences between layers. The slab's free faces can set its gap. The melt's height is fixed by an assumed volume for each oxide, which the added thickness mostly repeats.", "note": "This is one small glass. Its step scatters from glass to glass by 0.6 to 1.2 V, depending on the layer, so only the mean of many is a prediction. A state's shares are as the DFT code divides it among the atoms, and another division would give other shares.", "zero_of_the_shifts": "The blank only adds HfO₂ to HfO₂, which should shift nothing, yet its vacuum step lies 0.41 ± 0.05 V from that of the stack with no layer, for an unknown cause. So the zero of these shifts is unsure by about that much, and those from the blank were mostly more negative than the measured ones.", "threshold_shift_of_all_cells_V": {"mean": -0.475, "standard_error": 0.065, "cells": 122, "mean_from_the_stack_with_no_layer": -0.058}, "r2SCAN": {"vacuum_step_hafnia_less_silica_eV": -0.212, "slab_gap_eV": 0.285, "highest_filled_state_shares": {"O": 0.95, "Si": 0.0, "Hf": 0.04, "Al": 0.0, "Ce": 0.0}, "lowest_empty_state_shares": {"O": 0.03, "Si": 0.0, "Hf": 0.0, "Al": 0.0, "Ce": 0.97}, "threshold_shift_V": -2.579, "largest_force_left_eV_per_angstrom": 0.112, "dopants": {"Al": {"effective_coordination_number": 4.2, "oxygen_bond_angstrom": 1.797, "share_of_its_oxygens_on_Si": 0.39, "share_of_its_oxygens_on_Hf": 0.61}, "Ce": {"effective_coordination_number": 4.73, "oxygen_bond_angstrom": 2.225, "share_of_its_oxygens_on_Si": 0.43, "share_of_its_oxygens_on_Hf": 0.57}}, "Si_O_Si_bridges": 38, "oxygens_on_one_Si": 21, "O_O_bonds": 0}, "structure_from_the_learned_potentials": {"cell_angstrom": [10.5, 10.5, 30.0], "elements": "O O O O O O Si O O O O Si O Si O O O O O O Si Si O O O Si O O Si Si O O Si O O O Si Si O O O Si O Si O Si O O O O O Si Si Si O O Si Si O Si O Si O Si O O O Si O O O Si O Hf Hf O O Hf O Hf Hf O O Hf O O Hf O O O O O Hf Hf Hf O O O O O O Hf O Hf O O O Hf O Hf O Hf Hf Hf O O Hf O O O O O O Hf O O O O O O O O Hf O O O Hf Hf O O Hf Hf O O Al Ce O O Ce Ce O O O Al O O Al O O O Al Ce Ce Ce O O O O O O O Al O Al O O O", "tags": "011100101001001010101011100101000010110010110100011001110010010011011101122211221122222221111111222122221222111221111121211112221121122121222111111111111111111111111111111111111", "positions_angstrom": [[5.513, 0.102, 5.464], [9.478, 0.604, 9.663], [0.629, 0.667, 13.194], [6.362, 7.195, 10.234], [1.048, 9.253, 6.227], [4.401, 6.578, 8.352], [4.352, 3.56, 9.606], [0.268, 1.223, 5.423], [8.126, 2.474, 10.75], [9.171, 1.807, 7.409], [7.974, 6.078, 5.294], [4.833, 2.212, 12.352], [6.774, 4.021, 6.273], [9.333, 6.546, 8.036], [8.701, 1.875, 13.645], [2.059, 8.61, 8.541], [10.323, 1.533, 15.783], [5.366, 3.629, 8.354], [9.101, 6.551, 9.623], [2.837, 3.448, 8.914], [5.127, 7.671, 9.285], [8.251, 4.642, 6.073], [4.411, 4.962, 10.416], [7.54, 5.364, 11.43], [10.413, 5.926, 12.469], [6.03, 10.327, 8.478], [4.247, 4.987, 6.31], [6.68, 0.298, 9.871], [10.263, 1.562, 8.561], [2.346, 8.626, 10.162], [8.074, 7.434, 7.482], [4.642, 2.486, 6.055], [9.298, 1.867, 5.789], [9.106, 3.44, 5.351], [8.156, 0.075, 11.94], [2.879, 0.58, 5.963], [8.083, 0.875, 10.51], [1.299, 6.007, 11.604], [4.71, 0.629, 7.937], [7.489, 8.835, 5.368], [0.428, 3.197, 13.728], [4.408, 0.924, 6.347], [1.41, 7.483, 10.897], [10.302, 1.738, 14.197], [7.22, 0.104, 7.424], [3.8, 2.387, 16.711], [5.75, 8.758, 8.241], [9.016, 5.047, 7.462], [2.831, 7.26, 6.407], [1.706, 2.383, 11.144], [1.969, 9.959, 10.98], [1.318, 0.357, 6.343], [1.547, 7.996, 7.134], [1.548, 3.399, 9.929], [6.134, 6.506, 13.6], [1.177, 4.893, 10.446], [7.268, 7.373, 6.048], [4.265, 6.544, 6.73], [1.203, 8.299, 13.894], [5.257, 3.793, 6.742], [1.049, 0.831, 7.88], [7.915, 6.789, 10.74], [5.643, 7.14, 6.088], [7.098, 10.354, 5.812], [4.767, 2.415, 10.692], [3.962, 8.219, 10.32], [0.276, 7.023, 7.416], [7.5, 0.579, 13.42], [5.998, 4.751, 16.156], [0.208, 2.987, 9.126], [8.124, 0.929, 5.151], [5.656, 9.26, 15.273], [5.411, 1.916, 20.567], [0.476, 1.88, 24.419], [0.477, 7.135, 24.417], [5.729, 3.033, 24.84], [5.668, 7.033, 20.639], [6.058, 3.435, 19.444], [9.231, 8.285, 24.842], [9.228, 9.72, 23.313], [0.476, 0.298, 20.56], [10.48, 5.939, 18.94], [2.222, 8.282, 24.843], [7.476, 7.136, 24.422], [7.476, 0.631, 22.832], [3.976, 0.631, 22.83], [2.227, 4.469, 23.32], [5.727, 8.284, 24.849], [9.227, 5.842, 24.79], [8.105, 7.688, 19.673], [3.702, 5.886, 15.022], [2.785, 7.128, 19.898], [2.304, 7.389, 15.334], [1.304, 7.385, 18.671], [7.398, 0.752, 20.671], [1.066, 5.728, 14.964], [7.48, 3.357, 23.025], [3.977, 5.882, 22.835], [0.48, 5.874, 22.837], [9.084, 10.096, 21.183], [0.478, 3.348, 23.028], [3.976, 7.133, 24.421], [5.724, 0.593, 24.787], [2.226, 9.718, 23.312], [9.98, 2.12, 20.794], [0.477, 8.598, 23.019], [2.23, 5.84, 24.791], [5.728, 4.473, 23.316], [9.888, 3.553, 18.128], [3.736, 0.664, 20.682], [9.156, 4.788, 21.212], [5.726, 9.721, 23.318], [9.231, 4.471, 23.319], [7.591, 6.054, 20.718], [5.869, 4.594, 21.158], [9.892, 0.47, 18.74], [4.161, 5.598, 17.142], [5.777, 9.942, 21.129], [2.225, 3.03, 24.848], [7.443, 10.07, 19.04], [3.977, 3.356, 23.031], [9.172, 7.465, 14.523], [2.372, 4.553, 21.18], [3.954, 5.798, 20.714], [2.9, 1.1, 16.951], [9.226, 0.59, 24.786], [3.978, 8.604, 23.032], [0.476, 0.624, 22.834], [5.115, 2.633, 17.71], [4.427, 4.807, 18.985], [7.476, 5.883, 22.838], [4.521, 3.728, 12.968], [3.566, 9.777, 17.132], [9.227, 3.032, 24.845], [5.725, 5.842, 24.79], [7.651, 2.225, 19.27], [7.477, 1.887, 24.415], [9.198, 1.842, 17.48], [7.476, 8.604, 23.031], [2.226, 0.588, 24.784], [3.976, 1.883, 24.416], [7.269, 6.055, 15.277], [2.238, 9.89, 21.254], [8.696, 5.853, 16.593], [9.115, 5.157, 18.102], [4.951, 5.832, 12.208], [4.865, 7.406, 17.613], [7.517, 4.971, 18.998], [8.842, 3.795, 12.225], [5.925, 8.57, 19.201], [0.282, 8.849, 19.541], [2.943, 3.758, 16.596], [2.574, 5.733, 12.556], [2.037, 0.91, 12.018], [8.656, 10.025, 14.317], [9.12, 8.873, 17.174], [8.571, 8.765, 15.594], [4.667, 2.357, 15.324], [7.619, 2.215, 16.351], [5.519, 10.081, 16.67], [9.1, 9.196, 18.896], [0.475, 3.758, 20.327], [10.082, 8.911, 12.773], [2.538, 4.118, 14.329], [2.329, 6.306, 17.192], [6.354, 1.772, 12.814], [2.086, 1.699, 20.15], [6.214, 10.175, 14.057], [8.532, 4.914, 14.11], [3.983, 9.939, 19.056], [3.59, 1.25, 12.754], [6.12, 2.95, 16.158], [6.843, 8.127, 15.576], [10.006, 5.945, 14.243], [8.522, 7.94, 11.663], [1.902, 8.67, 16.931], [4.072, 8.727, 15.173]]}, "structure_after_r2SCAN": {"cell_angstrom": [10.5, 10.5, 30.0], "elements": "O O O O O O Si O O O O Si O Si O O O O O O Si Si O O O Si O O Si Si O O Si O O O Si Si O O O Si O Si O Si O O O O O Si Si Si O O Si Si O Si O Si O Si O O O Si O O O Si O Hf Hf O O Hf O Hf Hf O O Hf O O Hf O O O O O Hf Hf Hf O O O O O O Hf O Hf O O O Hf O Hf O Hf Hf Hf O O Hf O O O O O O Hf O O O O O O O O Hf O O O Hf Hf O O Hf Hf O O Al Ce O O Ce Ce O O O Al O O Al O O O Al Ce Ce Ce O O O O O O O Al O Al O O O", "tags": "011100101001001010101011100101000010110010110100011001110010010011011101122211221122222221111111222122221222111221111121211112221121122121222111111111111111111111111111111111111", "positions_angstrom": [[5.513, 0.102, 5.464], [9.49, 0.582, 9.636], [0.71, 0.698, 13.105], [6.367, 7.184, 10.223], [1.048, 9.253, 6.227], [4.401, 6.578, 8.352], [4.358, 3.576, 9.604], [0.268, 1.223, 5.423], [8.158, 2.5, 10.703], [9.171, 1.807, 7.409], [7.974, 6.078, 5.294], [4.905, 2.241, 12.324], [6.774, 4.021, 6.273], [9.333, 6.546, 8.036], [8.825, 1.953, 13.495], [2.059, 8.61, 8.541], [10.464, 1.561, 15.658], [5.366, 3.629, 8.354], [9.12, 6.565, 9.622], [2.837, 3.448, 8.914], [5.131, 7.668, 9.281], [8.251, 4.642, 6.073], [4.436, 4.985, 10.398], [7.588, 5.33, 11.349], [10.468, 5.954, 12.512], [6.03, 10.327, 8.478], [4.247, 4.987, 6.31], [6.692, 0.308, 9.863], [10.263, 1.562, 8.561], [2.365, 8.633, 10.147], [8.074, 7.434, 7.482], [4.642, 2.486, 6.055], [9.298, 1.867, 5.789], [9.106, 3.44, 5.351], [8.232, 0.1, 11.88], [2.879, 0.58, 5.963], [8.102, 0.9, 10.468], [1.304, 6.037, 11.591], [4.71, 0.629, 7.937], [7.489, 8.835, 5.368], [0.534, 3.256, 13.665], [4.408, 0.924, 6.347], [1.393, 7.51, 10.871], [10.4, 1.777, 14.089], [7.22, 0.104, 7.424], [3.976, 2.494, 16.559], [5.75, 8.758, 8.241], [9.016, 5.047, 7.462], [2.831, 7.26, 6.407], [1.764, 2.42, 11.153], [2.028, 9.99, 10.932], [1.318, 0.357, 6.343], [1.547, 7.996, 7.134], [1.558, 3.412, 9.929], [6.335, 6.601, 13.458], [1.138, 4.898, 10.451], [7.268, 7.373, 6.048], [4.265, 6.544, 6.73], [1.358, 8.365, 13.714], [5.257, 3.793, 6.742], [1.049, 0.831, 7.88], [7.92, 6.791, 10.723], [5.643, 7.14, 6.088], [7.098, 10.354, 5.812], [4.8, 2.424, 10.667], [3.968, 8.204, 10.321], [0.276, 7.023, 7.416], [7.615, 0.65, 13.34], [6.178, 4.841, 15.993], [0.208, 2.976, 9.157], [8.124, 0.929, 5.151], [5.818, 9.316, 15.127], [5.701, 2.091, 20.333], [0.765, 2.055, 24.159], [0.766, 7.31, 24.158], [6.018, 3.208, 24.581], [5.931, 7.185, 20.366], [6.311, 3.599, 19.202], [9.519, 8.46, 24.582], [9.516, 9.895, 23.054], [0.762, 0.459, 20.332], [10.695, 6.075, 18.66], [2.511, 8.458, 24.584], [7.765, 7.312, 24.163], [7.765, 0.806, 22.573], [4.265, 0.806, 22.571], [2.516, 4.644, 23.061], [6.016, 8.46, 24.59], [9.516, 6.018, 24.531], [8.361, 7.874, 19.509], [3.875, 5.958, 14.795], [3.038, 7.265, 19.627], [2.488, 7.5, 15.146], [1.511, 7.529, 18.454], [7.691, 0.926, 20.436], [1.224, 5.802, 14.864], [7.769, 3.532, 22.766], [4.266, 6.057, 22.576], [0.769, 6.049, 22.578], [9.352, 10.228, 20.9], [0.767, 3.523, 22.769], [4.265, 7.308, 24.162], [6.013, 0.768, 24.528], [2.515, 9.893, 23.052], [10.198, 2.257, 20.549], [0.766, 8.773, 22.759], [2.518, 6.016, 24.532], [6.017, 4.649, 23.057], [10.143, 3.658, 17.856], [4.0, 0.856, 20.449], [9.42, 4.942, 20.936], [6.015, 9.896, 23.058], [9.519, 4.646, 23.06], [7.862, 6.194, 20.464], [6.177, 4.757, 20.886], [10.189, 0.586, 18.506], [4.37, 5.746, 16.969], [6.079, 10.117, 20.866], [2.514, 3.205, 24.589], [7.736, 10.27, 18.773], [4.266, 3.531, 22.772], [9.321, 7.581, 14.392], [2.65, 4.716, 20.92], [4.209, 5.967, 20.476], [3.062, 1.214, 16.774], [9.515, 0.765, 24.526], [4.267, 8.78, 22.773], [0.765, 0.799, 22.574], [5.305, 2.722, 17.525], [4.677, 4.935, 18.763], [7.765, 6.058, 22.578], [4.588, 3.776, 12.891], [3.741, 9.901, 16.968], [9.516, 3.208, 24.586], [6.014, 6.018, 24.53], [7.917, 2.402, 19.011], [7.766, 2.062, 24.155], [9.34, 1.955, 17.35], [7.765, 8.78, 22.772], [2.514, 0.763, 24.525], [4.265, 2.058, 24.157], [7.366, 6.166, 15.103], [2.537, 10.069, 20.995], [9.117, 5.794, 16.138], [9.393, 5.258, 17.789], [4.967, 5.862, 12.202], [5.09, 7.524, 17.383], [7.791, 5.162, 18.662], [9.012, 3.878, 12.093], [6.213, 8.752, 18.982], [0.572, 8.987, 19.376], [3.105, 3.86, 16.455], [2.626, 5.773, 12.476], [2.124, 0.926, 11.98], [8.781, 10.128, 14.257], [9.382, 8.845, 17.066], [8.752, 8.86, 15.516], [4.813, 2.472, 15.157], [7.794, 2.307, 16.126], [5.679, 10.204, 16.473], [9.372, 9.338, 18.77], [0.733, 3.906, 20.098], [10.137, 8.921, 12.69], [2.595, 4.19, 14.267], [2.54, 6.427, 16.973], [6.434, 1.833, 12.776], [2.356, 1.882, 19.914], [6.351, 10.178, 13.879], [8.546, 4.959, 13.905], [4.248, 10.103, 18.839], [3.669, 1.271, 12.731], [6.292, 3.025, 15.963], [7.025, 8.218, 15.503], [10.042, 5.934, 14.41], [8.516, 7.943, 11.649], [2.087, 8.785, 16.723], [4.254, 8.772, 14.988]]}, "run_times": ["melt and quench of 2 cells with the learned potential PET-MAD, 64 runs (177 atoms): 2,208 to 4,843 s each on 4 vCPUs (AMD EPYC, Intel Xeon).", "r²SCAN relaxation, 127 runs (177 atoms): 506 to 12,526 s each on 16 vCPUs (AMD EPYC, Intel Xeon).", "HSE06 single point, 4 runs (177 atoms): 598 to 713 s each on 16 vCPUs (AMD EPYC).", "r²SCAN relaxation, with no result as it passed its time limit: 21,604 s on 16 vCPUs (AMD EPYC)."]}